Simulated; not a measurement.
{"series": "XPS lines: Si in place of the Ga on the dangling bonds in a stack of SiO₂ on the polar faces of GaN", "what_changes": "the site. The atom with the hole differs too, as each member says", "about": "These values are gathered from the members' own records, and the series may have further members that aren't given here. A pair of members is compared in the methods that have both. The methods disagree on it if two put it in opposite orders, each by more than any stated margin, and it's otherwise too close to tell if one is within that margin. Signs are counted likewise. A percentage is null where the mean size is within the margin. Agreement between methods doesn't show that they're right.", "quantities": [{"quantity": "the change that the defect makes in an atom's N 1s binding energy, in eV, with the defect in charge 0", "methods_and_checks": ["XPS binding energies by ΔSCF in VASP 6.6.1, with plane waves to 420 eV and PAW potentials, in the screened hybrid HSE06, the meta-GGA r²SCAN and the GGA PBEsol, each self-consistent. A binding energy is the total energy with one core electron taken from one atom, less the ground state's, with the atoms held. The valence electrons relax about the hole. The hole is spherical and has no spin, and the other core electrons are frozen, so there are no multiplets, spin–orbit splittings, satellites or widths. The structures were relaxed beforehand in our DFT code's HSE06. The runs have the one k-point (¼, ¼, ¼). The electron leaves the cell, and the hole's periodic images are removed by this study's own solution of Komsa and Pasquarello's model, with the layers' calculated optical permittivities. That leaves a lone hole at its nearest interface, with the thick layer on each side going on for ever, and with any layer of under 8.5 Å between them as it is. No layer has free carriers. The defect has the lowest form that a search found near its site, from starts that were built by rule or proposed by learned potentials. It's named as it was built, and its bonds show what it became. Only a few of the added and near atoms have a hole. Most near ones were picked for a bond to an added atom or for the largest change of their potential in our DFT code, so they aren't typical. Each charge has the spin that a search for lower electronic states found in our DFT code, and keeps it with the hole. Of the charges that stayed at the defect, those given are up to three that HSE06 has lowest as the Fermi level crosses the gap of GaN, with the one at its top, and the neutral one of a bare O vacancy. None under −4 was tried, and those over +4 only for some impurities and added protons. The defect's own images are removed by that model too, with static permittivities, and its cell is lined up with the clean stack at the far atoms. Each binding energy is calculated as a difference from the same line in a gas, and put on an absolute scale by the measured N 1s at 405.56 eV in NH₃ (as given in Huang, J. Chem. Theory Comput., 20, 7990, 2024). A shift uses no measured value. The valence edge of GaN is its bulk's, at the layer's middle in the clean stack, in each functional's own bands, and a crystal's includes spin–orbit coupling. Its distance from this cell's last filled level is our DFT code's, with r²SCAN's for PBEsol. A measurement from the Fermi level is higher by that level's height over the edge. Against measurements, this study's HSE06 values (r²SCAN's at metals) were off on average by 0.32 eV (28.4%) in 55 shifts of atoms at interfaces or defects (with the right sign in 50 of the 51 of 0.3 eV or more), 0.33 eV (12.1%) in 16 shifts between layers (with the right sign in 16 of the 16 of 0.3 eV or more) and 0.42 eV (42% of a typical shift of 1 eV) in 38 lines counted from another element's or from a metal's Fermi level. Our marks are 25% with nine right signs in ten for each of the first two groups, and 0.5 eV for the third. By those, the first misses. Without GeO₂'s values, whose miss led us to change Ge's PAW file, the first group was 0.29 eV (26.6%) off, and the first misses. 49 more measured values have no calculated one. A measured peak's assignment to a bonding is itself often inferred, and some were measured on another shell, as Ga's and Ge's 3d. As a test of the frozen core, HSE06's shifts between gas molecules were set against all-electron ΔSCF in PySCF: N 1s was, on average over 5 shifts, 0.07 eV (2%) off. Each value is one atom's, in one small model, and atoms of one bonding differ by a few tenths of an eV in a glass. The core is frozen but for the hole."], "members": [{"member": "a dangling bond on Ga, backed by three N, with Si in place of the Ga (built at H155 and Ga141), 0.6 Å into the GaN from interface 1: N123, bonded to the added Si, with bonds to three Ga and one Si", "HSE06": 0.12, "r²SCAN": 0.14, "PBEsol": 0.14}, {"member": "a dangling bond on Ga, backed by three N, with Si in place of the Ga (built at H155 and Ga141), 0.6 Å into the GaN from interface 1: N125, bonded to the added Si, with bonds to three Ga and one Si", "HSE06": 0.1, "r²SCAN": 0.13, "PBEsol": 0.13}, {"member": "a dangling bond on Ga, backed by three N, with Si in place of the Ga (built at H156 and Ga138), 0.6 Å into the GaN from interface 1: N124, bonded to the added Si, with bonds to three Ga and one Si", "HSE06": 0.1, "r²SCAN": 0.14, "PBEsol": 0.13}, {"member": "a dangling bond on Ga, backed by three N, with Si in place of the Ga (built at H156 and Ga138), 0.6 Å into the GaN from interface 1: N125, bonded to the added Si, with bonds to three Ga and one Si", "HSE06": 0.11, "r²SCAN": 0.15, "PBEsol": 0.15}], "agreement": {"margin": 0.1, "all methods": {"on_each_member's_sign": {"agree": 2, "disagree": 0, "too_close_to_tell": 2}, "on_each_pair's_order": {"agree": 0, "disagree": 0, "too_close_to_tell": 6}}, "r²SCAN against HSE06": {"on_each_member's_sign": {"agree": 2, "disagree": 0, "too_close_to_tell": 2}, "on_each_pair's_order": {"agree": 0, "disagree": 0, "too_close_to_tell": 6}, "mean_difference": 0.0325, "mean_absolute_difference_as_percent_of_the_mean_size": 30.2, "mean_absolute_difference_in_changes_between_members_as_percent_of_their_mean_size": null}, "PBEsol against HSE06": {"on_each_member's_sign": {"agree": 2, "disagree": 0, "too_close_to_tell": 2}, "on_each_pair's_order": {"agree": 0, "disagree": 0, "too_close_to_tell": 6}, "mean_difference": 0.03, "mean_absolute_difference_as_percent_of_the_mean_size": 27.9, "mean_absolute_difference_in_changes_between_members_as_percent_of_their_mean_size": null}}}, {"quantity": "the added atom's Si 2p binding energy from the valence edge of GaN, in eV, with the defect in charge 0", "methods_and_checks": ["XPS binding energies by ΔSCF in VASP 6.6.1, with plane waves to 420 eV and PAW potentials, in the screened hybrid HSE06, the meta-GGA r²SCAN and the GGA PBEsol, each self-consistent. A binding energy is the total energy with one core electron taken from one atom, less the ground state's, with the atoms held. The valence electrons relax about the hole. The hole is spherical and has no spin, and the other core electrons are frozen, so there are no multiplets, spin–orbit splittings, satellites or widths. The structures were relaxed beforehand in our DFT code's HSE06. The runs have the one k-point (¼, ¼, ¼). The electron leaves the cell, and the hole's periodic images are removed by this study's own solution of Komsa and Pasquarello's model, with the layers' calculated optical permittivities. That leaves a lone hole at its nearest interface, with the thick layer on each side going on for ever, and with any layer of under 8.5 Å between them as it is. No layer has free carriers. The defect has the lowest form that a search found near its site, from starts that were built by rule or proposed by learned potentials. It's named as it was built, and its bonds show what it became. Only a few of the added and near atoms have a hole. Most near ones were picked for a bond to an added atom or for the largest change of their potential in our DFT code, so they aren't typical. Each charge has the spin that a search for lower electronic states found in our DFT code, and keeps it with the hole. Of the charges that stayed at the defect, those given are up to three that HSE06 has lowest as the Fermi level crosses the gap of GaN, with the one at its top, and the neutral one of a bare O vacancy. None under −4 was tried, and those over +4 only for some impurities and added protons. The defect's own images are removed by that model too, with static permittivities, and its cell is lined up with the clean stack at the far atoms. Each binding energy is calculated as a difference from the same line in a gas, and put on an absolute scale by the measured Si 2p at 107.3 eV in SiH₄ (as given in Ozaki, arXiv:1607.05544, 2016). A shift uses no measured value. The valence edge of GaN is its bulk's, at the layer's middle in the clean stack, in each functional's own bands, and a crystal's includes spin–orbit coupling. Its distance from this cell's last filled level is our DFT code's, with r²SCAN's for PBEsol. A measurement from the Fermi level is higher by that level's height over the edge. Against measurements, this study's HSE06 values (r²SCAN's at metals) were off on average by 0.32 eV (28.4%) in 55 shifts of atoms at interfaces or defects (with the right sign in 50 of the 51 of 0.3 eV or more), 0.33 eV (12.1%) in 16 shifts between layers (with the right sign in 16 of the 16 of 0.3 eV or more) and 0.42 eV (42% of a typical shift of 1 eV) in 38 lines counted from another element's or from a metal's Fermi level. Our marks are 25% with nine right signs in ten for each of the first two groups, and 0.5 eV for the third. By those, the first misses. Without GeO₂'s values, whose miss led us to change Ge's PAW file, the first group was 0.29 eV (26.6%) off, and the first misses. 49 more measured values have no calculated one. A measured peak's assignment to a bonding is itself often inferred, and some were measured on another shell, as Ga's and Ge's 3d. Of the shifts in the first two groups, Si's 36 were 0.20 eV (10.8%) off. As a test of the frozen core, HSE06's shifts between gas molecules were set against all-electron ΔSCF in PySCF: Si 2p was, on average over 5 shifts, 0.26 eV (12%) too large. Each value is one atom's, in one small model, and atoms of one bonding differ by a few tenths of an eV in a glass. The core is frozen but for the hole."], "members": [{"member": "a dangling bond on Ga, backed by three N, with Si in place of the Ga (built at H155 and Ga141), 0.6 Å into the GaN from interface 1: Si267, added, with bonds to three N", "HSE06": 97.96, "r²SCAN": 98.46, "PBEsol": 98.85}, {"member": "a dangling bond on Ga, backed by three N, with Si in place of the Ga (built at H156 and Ga138), 0.6 Å into the GaN from interface 1: Si267, added, with bonds to three N", "HSE06": 98.15, "r²SCAN": 98.65, "PBEsol": 99.03}], "agreement": {"margin": 0.1, "all methods": {"on_each_member's_sign": {"agree": 2, "disagree": 0}, "on_each_pair's_order": {"agree": 1, "disagree": 0}}, "r²SCAN against HSE06": {"on_each_member's_sign": {"agree": 2, "disagree": 0}, "on_each_pair's_order": {"agree": 1, "disagree": 0}, "mean_difference": 0.5, "mean_absolute_difference_as_percent_of_the_mean_size": 0.5, "mean_absolute_difference_in_changes_between_members_as_percent_of_their_mean_size": 0.0}, "PBEsol against HSE06": {"on_each_member's_sign": {"agree": 2, "disagree": 0}, "on_each_pair's_order": {"agree": 1, "disagree": 0}, "mean_difference": 0.885, "mean_absolute_difference_as_percent_of_the_mean_size": 0.9, "mean_absolute_difference_in_changes_between_members_as_percent_of_their_mean_size": 5.3}}}, {"quantity": "the change that the defect makes in an atom's N 1s binding energy, in eV, with the defect in charge +1", "methods_and_checks": ["XPS binding energies by ΔSCF in VASP 6.6.1, with plane waves to 420 eV and PAW potentials, in the screened hybrid HSE06, the meta-GGA r²SCAN and the GGA PBEsol, each self-consistent. A binding energy is the total energy with one core electron taken from one atom, less the ground state's, with the atoms held. The valence electrons relax about the hole. The hole is spherical and has no spin, and the other core electrons are frozen, so there are no multiplets, spin–orbit splittings, satellites or widths. The structures were relaxed beforehand in our DFT code's HSE06. The runs have the one k-point (¼, ¼, ¼). The electron leaves the cell, and the hole's periodic images are removed by this study's own solution of Komsa and Pasquarello's model, with the layers' calculated optical permittivities. That leaves a lone hole at its nearest interface, with the thick layer on each side going on for ever, and with any layer of under 8.5 Å between them as it is. No layer has free carriers. The defect has the lowest form that a search found near its site, from starts that were built by rule or proposed by learned potentials. It's named as it was built, and its bonds show what it became. Only a few of the added and near atoms have a hole. Most near ones were picked for a bond to an added atom or for the largest change of their potential in our DFT code, so they aren't typical. Each charge has the spin that a search for lower electronic states found in our DFT code, and keeps it with the hole. Of the charges that stayed at the defect, those given are up to three that HSE06 has lowest as the Fermi level crosses the gap of GaN, with the one at its top, and the neutral one of a bare O vacancy. None under −4 was tried, and those over +4 only for some impurities and added protons. The defect's own images are removed by that model too, with static permittivities, and its cell is lined up with the clean stack at the far atoms. Each binding energy is calculated as a difference from the same line in a gas, and put on an absolute scale by the measured N 1s at 405.56 eV in NH₃ (as given in Huang, J. Chem. Theory Comput., 20, 7990, 2024). A shift uses no measured value. The valence edge of GaN is its bulk's, at the layer's middle in the clean stack, in each functional's own bands, and a crystal's includes spin–orbit coupling. Its distance from this cell's last filled level is our DFT code's, with r²SCAN's for PBEsol. A measurement from the Fermi level is higher by that level's height over the edge. Against measurements, this study's HSE06 values (r²SCAN's at metals) were off on average by 0.32 eV (28.4%) in 55 shifts of atoms at interfaces or defects (with the right sign in 50 of the 51 of 0.3 eV or more), 0.33 eV (12.1%) in 16 shifts between layers (with the right sign in 16 of the 16 of 0.3 eV or more) and 0.42 eV (42% of a typical shift of 1 eV) in 38 lines counted from another element's or from a metal's Fermi level. Our marks are 25% with nine right signs in ten for each of the first two groups, and 0.5 eV for the third. By those, the first misses. Without GeO₂'s values, whose miss led us to change Ge's PAW file, the first group was 0.29 eV (26.6%) off, and the first misses. 49 more measured values have no calculated one. A measured peak's assignment to a bonding is itself often inferred, and some were measured on another shell, as Ga's and Ge's 3d. As a test of the frozen core, HSE06's shifts between gas molecules were set against all-electron ΔSCF in PySCF: N 1s was, on average over 5 shifts, 0.07 eV (2%) off. Each value is one atom's, in one small model, and atoms of one bonding differ by a few tenths of an eV in a glass. The core is frozen but for the hole."], "members": [{"member": "a dangling bond on Ga, backed by three N, with Si in place of the Ga (built at H155 and Ga141), 0.9 Å into the GaN from interface 1: N123, bonded to the added Si, with bonds to three Ga and one Si", "HSE06": 1.16, "r²SCAN": 1.12, "PBEsol": 1.06}, {"member": "a dangling bond on Ga, backed by three N, with Si in place of the Ga (built at H155 and Ga141), 0.9 Å into the GaN from interface 1: N125, bonded to the added Si, with bonds to three Ga and one Si", "HSE06": 1.04, "r²SCAN": 1.02, "PBEsol": 0.95}, {"member": "a dangling bond on Ga, backed by three N, with Si in place of the Ga (built at H156 and Ga138), 0.8 Å into the GaN from interface 1: N124, bonded to the added Si, with bonds to three Ga and one Si", "HSE06": 1.07, "r²SCAN": 1.04, "PBEsol": 0.98}, {"member": "a dangling bond on Ga, backed by three N, with Si in place of the Ga (built at H156 and Ga138), 0.8 Å into the GaN from interface 1: N125, bonded to the added Si, with bonds to three Ga and one Si", "HSE06": 1.04, "r²SCAN": 1.02, "PBEsol": 0.96}], "agreement": {"margin": 0.1, "all methods": {"on_each_member's_sign": {"agree": 4, "disagree": 0}, "on_each_pair's_order": {"agree": 0, "disagree": 0, "too_close_to_tell": 6}}, "r²SCAN against HSE06": {"on_each_member's_sign": {"agree": 4, "disagree": 0}, "on_each_pair's_order": {"agree": 0, "disagree": 0, "too_close_to_tell": 6}, "mean_difference": -0.0275, "mean_absolute_difference_as_percent_of_the_mean_size": 2.6, "mean_absolute_difference_in_changes_between_members_as_percent_of_their_mean_size": null}, "PBEsol against HSE06": {"on_each_member's_sign": {"agree": 4, "disagree": 0}, "on_each_pair's_order": {"agree": 1, "disagree": 0, "too_close_to_tell": 5}, "mean_difference": -0.09, "mean_absolute_difference_as_percent_of_the_mean_size": 8.4, "mean_absolute_difference_in_changes_between_members_as_percent_of_their_mean_size": null}}}, {"quantity": "the added atom's Si 2p binding energy from the valence edge of GaN, in eV, with the defect in charge +1", "methods_and_checks": ["XPS binding energies by ΔSCF in VASP 6.6.1, with plane waves to 420 eV and PAW potentials, in the screened hybrid HSE06, the meta-GGA r²SCAN and the GGA PBEsol, each self-consistent. A binding energy is the total energy with one core electron taken from one atom, less the ground state's, with the atoms held. The valence electrons relax about the hole. The hole is spherical and has no spin, and the other core electrons are frozen, so there are no multiplets, spin–orbit splittings, satellites or widths. The structures were relaxed beforehand in our DFT code's HSE06. The runs have the one k-point (¼, ¼, ¼). The electron leaves the cell, and the hole's periodic images are removed by this study's own solution of Komsa and Pasquarello's model, with the layers' calculated optical permittivities. That leaves a lone hole at its nearest interface, with the thick layer on each side going on for ever, and with any layer of under 8.5 Å between them as it is. No layer has free carriers. The defect has the lowest form that a search found near its site, from starts that were built by rule or proposed by learned potentials. It's named as it was built, and its bonds show what it became. Only a few of the added and near atoms have a hole. Most near ones were picked for a bond to an added atom or for the largest change of their potential in our DFT code, so they aren't typical. Each charge has the spin that a search for lower electronic states found in our DFT code, and keeps it with the hole. Of the charges that stayed at the defect, those given are up to three that HSE06 has lowest as the Fermi level crosses the gap of GaN, with the one at its top, and the neutral one of a bare O vacancy. None under −4 was tried, and those over +4 only for some impurities and added protons. The defect's own images are removed by that model too, with static permittivities, and its cell is lined up with the clean stack at the far atoms. Each binding energy is calculated as a difference from the same line in a gas, and put on an absolute scale by the measured Si 2p at 107.3 eV in SiH₄ (as given in Ozaki, arXiv:1607.05544, 2016). A shift uses no measured value. The valence edge of GaN is its bulk's, at the layer's middle in the clean stack, in each functional's own bands, and a crystal's includes spin–orbit coupling. Its distance from this cell's last filled level is our DFT code's, with r²SCAN's for PBEsol. A measurement from the Fermi level is higher by that level's height over the edge. Against measurements, this study's HSE06 values (r²SCAN's at metals) were off on average by 0.32 eV (28.4%) in 55 shifts of atoms at interfaces or defects (with the right sign in 50 of the 51 of 0.3 eV or more), 0.33 eV (12.1%) in 16 shifts between layers (with the right sign in 16 of the 16 of 0.3 eV or more) and 0.42 eV (42% of a typical shift of 1 eV) in 38 lines counted from another element's or from a metal's Fermi level. Our marks are 25% with nine right signs in ten for each of the first two groups, and 0.5 eV for the third. By those, the first misses. Without GeO₂'s values, whose miss led us to change Ge's PAW file, the first group was 0.29 eV (26.6%) off, and the first misses. 49 more measured values have no calculated one. A measured peak's assignment to a bonding is itself often inferred, and some were measured on another shell, as Ga's and Ge's 3d. Of the shifts in the first two groups, Si's 36 were 0.20 eV (10.8%) off. As a test of the frozen core, HSE06's shifts between gas molecules were set against all-electron ΔSCF in PySCF: Si 2p was, on average over 5 shifts, 0.26 eV (12%) too large. Each value is one atom's, in one small model, and atoms of one bonding differ by a few tenths of an eV in a glass. The core is frozen but for the hole."], "members": [{"member": "a dangling bond on Ga, backed by three N, with Si in place of the Ga (built at H155 and Ga141), 0.9 Å into the GaN from interface 1: Si267, added, with bonds to three N", "HSE06": 99.91}, {"member": "a dangling bond on Ga, backed by three N, with Si in place of the Ga (built at H156 and Ga138), 0.8 Å into the GaN from interface 1: Si267, added, with bonds to three N", "HSE06": 100.02}]}, {"quantity": "the change that the defect makes in an atom's N 1s binding energy, in eV, with the defect in charge +2", "methods_and_checks": ["XPS binding energies by ΔSCF in VASP 6.6.1, with plane waves to 420 eV and PAW potentials, in the screened hybrid HSE06, the meta-GGA r²SCAN and the GGA PBEsol, each self-consistent. A binding energy is the total energy with one core electron taken from one atom, less the ground state's, with the atoms held. The valence electrons relax about the hole. The hole is spherical and has no spin, and the other core electrons are frozen, so there are no multiplets, spin–orbit splittings, satellites or widths. The structures were relaxed beforehand in our DFT code's HSE06. The runs have the one k-point (¼, ¼, ¼). The electron leaves the cell, and the hole's periodic images are removed by this study's own solution of Komsa and Pasquarello's model, with the layers' calculated optical permittivities. That leaves a lone hole at its nearest interface, with the thick layer on each side going on for ever, and with any layer of under 8.5 Å between them as it is. No layer has free carriers. The defect has the lowest form that a search found near its site, from starts that were built by rule or proposed by learned potentials. It's named as it was built, and its bonds show what it became. Only a few of the added and near atoms have a hole. Most near ones were picked for a bond to an added atom or for the largest change of their potential in our DFT code, so they aren't typical. Each charge has the spin that a search for lower electronic states found in our DFT code, and keeps it with the hole. Of the charges that stayed at the defect, those given are up to three that HSE06 has lowest as the Fermi level crosses the gap of GaN, with the one at its top, and the neutral one of a bare O vacancy. None under −4 was tried, and those over +4 only for some impurities and added protons. The defect's own images are removed by that model too, with static permittivities, and its cell is lined up with the clean stack at the far atoms. Each binding energy is calculated as a difference from the same line in a gas, and put on an absolute scale by the measured N 1s at 405.56 eV in NH₃ (as given in Huang, J. Chem. Theory Comput., 20, 7990, 2024). A shift uses no measured value. The valence edge of GaN is its bulk's, at the layer's middle in the clean stack, in each functional's own bands, and a crystal's includes spin–orbit coupling. Its distance from this cell's last filled level is our DFT code's, with r²SCAN's for PBEsol. A measurement from the Fermi level is higher by that level's height over the edge. Against measurements, this study's HSE06 values (r²SCAN's at metals) were off on average by 0.32 eV (28.4%) in 55 shifts of atoms at interfaces or defects (with the right sign in 50 of the 51 of 0.3 eV or more), 0.33 eV (12.1%) in 16 shifts between layers (with the right sign in 16 of the 16 of 0.3 eV or more) and 0.42 eV (42% of a typical shift of 1 eV) in 38 lines counted from another element's or from a metal's Fermi level. Our marks are 25% with nine right signs in ten for each of the first two groups, and 0.5 eV for the third. By those, the first misses. Without GeO₂'s values, whose miss led us to change Ge's PAW file, the first group was 0.29 eV (26.6%) off, and the first misses. 49 more measured values have no calculated one. A measured peak's assignment to a bonding is itself often inferred, and some were measured on another shell, as Ga's and Ge's 3d. As a test of the frozen core, HSE06's shifts between gas molecules were set against all-electron ΔSCF in PySCF: N 1s was, on average over 5 shifts, 0.07 eV (2%) off. Each value is one atom's, in one small model, and atoms of one bonding differ by a few tenths of an eV in a glass. The core is frozen but for the hole."], "members": [{"member": "a dangling bond on Ga, backed by three N, with Si in place of the Ga (built at H155 and Ga141), 1.3 Å into the GaN from interface 1: N123, bonded to the added Si, with bonds to three Ga and one Si", "HSE06": 2.07, "r²SCAN": 2.0, "PBEsol": 1.86}, {"member": "a dangling bond on Ga, backed by three N, with Si in place of the Ga (built at H155 and Ga141), 1.3 Å into the GaN from interface 1: N125, bonded to the added Si, with bonds to three Ga and one Si", "HSE06": 1.9, "r²SCAN": 1.85, "PBEsol": 1.7}, {"member": "a dangling bond on Ga, backed by three N, with Si in place of the Ga (built at H156 and Ga138), 1.3 Å into the GaN from interface 1: N124, bonded to the added Si, with bonds to three Ga and one Si", "HSE06": 1.9, "r²SCAN": 1.84, "PBEsol": 1.71}, {"member": "a dangling bond on Ga, backed by three N, with Si in place of the Ga (built at H156 and Ga138), 1.3 Å into the GaN from interface 1: N125, bonded to the added Si, with bonds to three Ga and one Si", "HSE06": 1.86, "r²SCAN": 1.8, "PBEsol": 1.67}], "agreement": {"margin": 0.1, "all methods": {"on_each_member's_sign": {"agree": 4, "disagree": 0}, "on_each_pair's_order": {"agree": 3, "disagree": 0, "too_close_to_tell": 3}}, "r²SCAN against HSE06": {"on_each_member's_sign": {"agree": 4, "disagree": 0}, "on_each_pair's_order": {"agree": 3, "disagree": 0, "too_close_to_tell": 3}, "mean_difference": -0.06, "mean_absolute_difference_as_percent_of_the_mean_size": 3.1, "mean_absolute_difference_in_changes_between_members_as_percent_of_their_mean_size": 9.5}, "PBEsol against HSE06": {"on_each_member's_sign": {"agree": 4, "disagree": 0}, "on_each_pair's_order": {"agree": 3, "disagree": 0, "too_close_to_tell": 3}, "mean_difference": -0.197, "mean_absolute_difference_as_percent_of_the_mean_size": 10.2, "mean_absolute_difference_in_changes_between_members_as_percent_of_their_mean_size": 11.1}}}, {"quantity": "the added atom's Si 2p binding energy from the valence edge of GaN, in eV, with the defect in charge +2", "methods_and_checks": ["XPS binding energies by ΔSCF in VASP 6.6.1, with plane waves to 420 eV and PAW potentials, in the screened hybrid HSE06, the meta-GGA r²SCAN and the GGA PBEsol, each self-consistent. A binding energy is the total energy with one core electron taken from one atom, less the ground state's, with the atoms held. The valence electrons relax about the hole. The hole is spherical and has no spin, and the other core electrons are frozen, so there are no multiplets, spin–orbit splittings, satellites or widths. The structures were relaxed beforehand in our DFT code's HSE06. The runs have the one k-point (¼, ¼, ¼). The electron leaves the cell, and the hole's periodic images are removed by this study's own solution of Komsa and Pasquarello's model, with the layers' calculated optical permittivities. That leaves a lone hole at its nearest interface, with the thick layer on each side going on for ever, and with any layer of under 8.5 Å between them as it is. No layer has free carriers. The defect has the lowest form that a search found near its site, from starts that were built by rule or proposed by learned potentials. It's named as it was built, and its bonds show what it became. Only a few of the added and near atoms have a hole. Most near ones were picked for a bond to an added atom or for the largest change of their potential in our DFT code, so they aren't typical. Each charge has the spin that a search for lower electronic states found in our DFT code, and keeps it with the hole. Of the charges that stayed at the defect, those given are up to three that HSE06 has lowest as the Fermi level crosses the gap of GaN, with the one at its top, and the neutral one of a bare O vacancy. None under −4 was tried, and those over +4 only for some impurities and added protons. The defect's own images are removed by that model too, with static permittivities, and its cell is lined up with the clean stack at the far atoms. Each binding energy is calculated as a difference from the same line in a gas, and put on an absolute scale by the measured Si 2p at 107.3 eV in SiH₄ (as given in Ozaki, arXiv:1607.05544, 2016). A shift uses no measured value. The valence edge of GaN is its bulk's, at the layer's middle in the clean stack, in each functional's own bands, and a crystal's includes spin–orbit coupling. Its distance from this cell's last filled level is our DFT code's, with r²SCAN's for PBEsol. A measurement from the Fermi level is higher by that level's height over the edge. Against measurements, this study's HSE06 values (r²SCAN's at metals) were off on average by 0.32 eV (28.4%) in 55 shifts of atoms at interfaces or defects (with the right sign in 50 of the 51 of 0.3 eV or more), 0.33 eV (12.1%) in 16 shifts between layers (with the right sign in 16 of the 16 of 0.3 eV or more) and 0.42 eV (42% of a typical shift of 1 eV) in 38 lines counted from another element's or from a metal's Fermi level. Our marks are 25% with nine right signs in ten for each of the first two groups, and 0.5 eV for the third. By those, the first misses. Without GeO₂'s values, whose miss led us to change Ge's PAW file, the first group was 0.29 eV (26.6%) off, and the first misses. 49 more measured values have no calculated one. A measured peak's assignment to a bonding is itself often inferred, and some were measured on another shell, as Ga's and Ge's 3d. Of the shifts in the first two groups, Si's 36 were 0.20 eV (10.8%) off. As a test of the frozen core, HSE06's shifts between gas molecules were set against all-electron ΔSCF in PySCF: Si 2p was, on average over 5 shifts, 0.26 eV (12%) too large. Each value is one atom's, in one small model, and atoms of one bonding differ by a few tenths of an eV in a glass. The core is frozen but for the hole."], "members": [{"member": "a dangling bond on Ga, backed by three N, with Si in place of the Ga (built at H155 and Ga141), 1.3 Å into the GaN from interface 1: Si267, added, with bonds to three N", "HSE06": 101.54, "r²SCAN": 101.83}, {"member": "a dangling bond on Ga, backed by three N, with Si in place of the Ga (built at H156 and Ga138), 1.3 Å into the GaN from interface 1: Si267, added, with bonds to three N", "HSE06": 101.59, "r²SCAN": 101.89, "PBEsol": 101.94}], "agreement": {"margin": 0.1, "all methods": {"on_each_member's_sign": {"agree": 2, "disagree": 0}, "on_each_pair's_order": {"agree": 0, "disagree": 0, "too_close_to_tell": 1}}, "r²SCAN against HSE06": {"on_each_member's_sign": {"agree": 2, "disagree": 0}, "on_each_pair's_order": {"agree": 0, "disagree": 0, "too_close_to_tell": 1}, "mean_difference": 0.295, "mean_absolute_difference_as_percent_of_the_mean_size": 0.3, "mean_absolute_difference_in_changes_between_members_as_percent_of_their_mean_size": null}}}]}